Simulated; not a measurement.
{"formula": "Rb2NaFeOF5", "space_group": "I4mm", "property": "electric field gradients and quadrupole couplings", "method": {"name": "r²SCAN+U (U = 2.5 eV on Fe)", "program": "dft", "known_error": "In our tests on 74 crystals, none a known magnet or with a U, 83 quadrupole couplings lay typically 10% from the measured ones, but small ones can be far off, and in four salts with nearly degenerate d orbitals Fe's Mössbauer splittings were mostly 1.6 to 3 times too large."}, "notes": ["The gradients are for atoms at rest. Vzz is the tensor's principal value of largest size. A coupling is the size of eQVzz/h, for the isotope's tabulated quadrupole moment Q (Stone, IAEA, INDC(NDS)-0833, 2021). A site's number counts its element's sites in the structure's order.", "The gradients are those of the magnetic state, whose order, uneven filling of the orbitals or slight distortion can give a site a gradient or an asymmetry that the structure's symmetry forbids. Where it makes a site's atoms differ, the largest is given. An NQR line leaves out the hyperfine field of that order, which would split it.", "The remaining notes are on the crystal's structure and ground state.", "In our tests on five chlorides and bromides, the gap in r²SCAN with a U was up to 1.5 eV too narrow. We have tested no fluoride, whose gap may be several eV too narrow.", "r²SCAN+U can choose the wrong magnetic order, or give one to a crystal that really has none."], "caution": "The crystal's structure or ground state is in some doubt; see the notes after the results.", "structure": {"cell": {"a": 5.978, "c": 8.274}, "sites": [["Rb", "4b", 0, 0.5, 0], ["Na", "2a", 0, 0, 0.2475], ["Fe", "2a", 0, 0, 0.7393], ["O", "2a", 0, 0, 0.5388], ["F", "2a", 0, 0, 0.9705], ["F", "8c", 0.2304, 0.2304, 0.7535]], "relaxed_in": "r²SCAN+U (U = 2.5 eV on Fe)", "starting_structure": "a calculated one from the Open Quantum Materials Database"}, "values": {"sites": {"Rb": {"Vzz_1e21_V_per_m2": -0.83, "asymmetry": 0.16, "isotope": "87Rb", "quadrupole_coupling_size_MHz": 2.68, "highest_NQR_line_MHz": 1.34}, "Na": {"Vzz_1e21_V_per_m2": 0.43, "asymmetry": 0.0, "Vzz_axis": "along c (along its bonds to F and O)", "isotope": "23Na", "quadrupole_coupling_size_MHz": 1.07, "highest_NQR_line_MHz": 0.537}, "Fe": {"Vzz_1e21_V_per_m2": -1.7, "asymmetry": 0.01}, "O": {"Vzz_1e21_V_per_m2": 14.1, "asymmetry": 0.0, "isotope": "17O", "quadrupole_coupling_size_MHz": 8.72, "highest_NQR_line_MHz": 2.61}, "F1": {"Vzz_1e21_V_per_m2": 9.23, "asymmetry": 0.0}, "F2": {"Vzz_1e21_V_per_m2": 8.8, "asymmetry": 0.18}}}, "ground_state": {"method": "r²SCAN+U", "program": "dft", "energy_above_hull_meV_per_atom": 84, "magnetic_order": "antiferromagnetic", "kind_of_order_is_decided_in_this_method": false}, "notes_on_the_results": {"notes": ["The remaining notes are on the crystal's structure and ground state.", "The magnetic order is undecided, since the lowest states are too close to rank with confidence.", "The gap depends on the order: in r²SCAN+U and on the same k-points, another state, with a net moment of 4.0 μB per formula unit, has a gap that is 0.25 eV narrower.", "The electrons with a U may settle in several states, and this is the lowest that a search found in this cell."]}, "run_times": {"this_property": ["r²SCAN+U single point with electric field gradients (20 atoms, 192 k-points, spin-polarised): 31 s on 16 vCPUs (AMD EPYC)."]}}